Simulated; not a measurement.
{"formula": "TiTaS3", "space_group": "P2_1/m", "property": "optical response and colour of a metal", "method": {"name": "r²SCAN", "program": "dft", "known_error": "In our tests on 21 metals, its reflectance near 633 nm missed the measured one by 4 percentage points in the median, but by 19 to 28 in copper, TiN and AuAl₂, and in an earlier test by 38 in VN."}, "notes": ["The spectrum is that of independent particles, without local fields or spin–orbit coupling. The free electrons' damping isn't calculated, but taken as 0.1 eV. The transitions between bands are smeared by 0.1 eV, and their lifetimes, which would smooth peaks and dips, are left out.", "A reflectance is a flat surface's at normal incidence, and the colour is that of its mirror reflection in daylight. They and ε are means over polarisations. The film is free-standing and has that mean ε, and the sunlight is AM1.5G. The sphere is far smaller than the wavelength, and a value for a range is a mean over photon energy.", "The lowest plasmon is taken as the first energy at which ε₁ rises through zero with an ε₂ under 2, or under 5 if that zero is sharp. The strongest peak of energy loss can lie far higher. Over 8 eV ε₁ often grazes zero, so the plasmon can be many eV wide, and another zero could have counted. Its energy hasn't been tested against measurement."], "values": {"unscreened_plasma_energy_of_free_electrons_eV": 2.52, "least_unscreened_plasma_energy_over_polarisations_eV": 2.18, "polarisation_of_plasmon_and_onset": "in the direction in which the crystal conducts best", "lowest_plasmon_eV": 21.65, "interband_onset_eV": null, "reflectance_percent": {"450 nm": 33, "550 nm": 32, "633 nm": 32, "650 nm": 33}, "permittivity_at_633_nm": {"ε1": 3.3, "ε2": 7.1}, "interband_ε2": {"0.5 eV": 45, "0.75 eV": 45, "1 eV": 29, "1.25 eV": 14, "1.5 eV": 9.1, "2 eV": 7.1, "3 eV": 7.8, "5 eV": 7.2}, "colour_CIELAB": {"L*": 63, "a*": 0, "b*": -1, "C*": 1}, "sunlight_absorbed_by_an_opaque_piece_percent": 55, "daylight_through_a_10_nm_film_percent": 48, "width_of_hyperbolic_range_eV": 0.0, "absorption_of_a_small_sphere_in_water_um2_per_um3": {"400 to 700 nm": 17, "700 to 1350 nm": 10}, "mean_interband_ε2_from_800_to_2500_nm": 27}, "structure": {"cell": {"a": 6.146, "b": 3.354, "c": 8.853, "beta": 103.88}, "sites": [["Ti", "2e", 0.2234, 0.25, 0.4951], ["Ta", "2e", 0.3774, 0.25, 0.8608], ["S", "2e", 0.5291, 0.25, 0.3365], ["S", "2e", 0.7669, 0.25, 0.9909], ["S", "2e", 0.9874, 0.25, 0.6762]], "relaxed_in": "r²SCAN", "starting_structure": "a calculated one from the Alexandria database"}, "ground_state": {"method": "r²SCAN", "program": "dft", "energy_above_hull_meV_per_atom": 106, "magnetic_order": "none"}, "notes_on_the_results": {"notes": ["The free electrons' plasma energy is 2.52 eV (2.7 nearly perpendicular to the bc plane, 2.6 along b and 2.2 at 3° from c). The plasmon is given for light polarised in the direction in which the crystal conducts best. That polarisation's ε₁ first rises through zero at 1.64 eV, but with an ε₂ of 6.4 that is too damped to count as a plasmon. The lowest zero that is sharp, or has little loss, is the plasmon at 21.65 eV.", "For light polarised in the direction in which the crystal conducts best, the ε₂ of the transitions between bands is already over 1 at 0.3 eV, the lowest energy that is looked at, so no onset is given. A clear window, in which it stays under 1 just above the plasmon, is looked for only where the plasmon lies under 5 eV.", "At 633 nm, depending on the polarisation, the reflectance runs from 28 to 35%, a contrast of 7 points.", "Between 0.5 and 5 eV, a small sphere of it in water absorbs with its most prominent peak at 1.83 eV, where its cross-section for each volume is 18 μm² per μm³ and ε is −2.3 + 7.0i for the polarisation that absorbs most. By 5 eV that cross-section has risen further, to 40. The sphere's plasmon needs ε₁ near −3.5 and a small ε₂.", "From 1.09 eV to 1.96 eV, ε₁ is negative for one polarisation and positive for another, and that is the widest of several such stretches. But to count as hyperbolic it has to be larger in size than ε₂ in both, and no such range is 0.05 eV wide. Within that stretch it comes nearest at 1.48 eV, where ε is −9.3 + 12i along b and 5.2 + 6.8i at 32° from c."]}, "run_times": {"this_property": ["r²SCAN single point with independent-particle optics (10 atoms, 336 k-points, 168-point k-mesh for the optics, 117 bands, k·p interpolation between the k-points): 84 s on 4 vCPUs (AMD EPYC)."]}}